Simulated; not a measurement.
{"molecule": "Ni(CO)(PF3)", "what": "How carbonyl(trifluorophosphine)nickel ionises, takes up an electron and breaks into ions, in the gas", "formula": "CF3NiOP", "ligands": {"CO": "carbonyl", "PF3": "trifluorophosphine"}, "about": "Each species is calculated as one molecule in vacuum, in its lowest form found. Molecules are chosen to fill series, and some have never been made.", "series": ["The ions of M(CO)(PF3), in the gas", "The ions of Ni(CO)L (L neutral), in the gas", "The ions of Ni(CO)ₙ(PF3), in the gas", "The ions of Ni(CO)₂₋ₙ(PF3)ₙ, in the gas", "Ions by the loss of CO from M(CO)(PF3), in the gas", "Ions by the loss of CO from Ni(CO)L (L neutral), in the gas", "Ions by the loss of CO from Ni(CO)ₙ(PF3), in the gas", "Ions by the loss of PF3 from M(CO)(PF3), in the gas", "Ions by the loss of L from Ni(CO)L (L neutral), in the gas", "Ions by the loss of PF3 from Ni(CO)ₙ(PF3), in the gas"], "method": {"program": "PySCF 2.15.1, with density fitting. Our own code converges most of its orbitals, by direct minimisation, moves the atoms, and does some of its sums in a faster order.", "structures": "Relaxed in ωB97X-D3(BJ) and def2-TZVP (def2-SVP on C and H past 12 atoms), with core potentials beyond Kr, and with diffuse s and p functions for an anion. Differences of its forces gave the harmonic vibrations. Hirshfeld's charges and spins rest on spherical, spin-restricted Hartree–Fock atoms in their ground configurations, with fractional fillings.", "search": "A neutral's shapes, conformers and spins were searched with the learned potential OrbMol-v2, and then with DFT. Each ion was relaxed in its likely spins, first in def2-SVP, from the neutral's structure, from forms that the potential proposed and, with up to 8 atoms, from stretched and bent ones. It's the lowest form that any start reached, even if its bonds changed. Other isomers weren't searched for, and may lie lower.", "energies": "Differences of single points on those structures, with all electrons and scalar relativity (X2C), in x2c-TZVPPall with diffuse s, p and d functions (on H, x2c-TZVPall with a diffuse s). Each electronic state is the lowest found in ωB97X-D3(BJ), and the other methods start from it. Open shells are unrestricted, and so is a singlet where that was found to lower it. The main method is ωB97M-V, whose VV10 term is added after convergence, and B2GP-PLYP is a double hybrid. Each species has the spin that is lowest in ωB97M-V, unless all three other functionals put another lower. PBE0, and r²SCAN more so, tend to spread a hole or an extra electron too widely, which makes such ions too stable. An anion counts only if it holds its electron, in ωB97M-V and at its own structure, since the energy of one that doesn't depends on the basis.", "CCSD(T)": "On BHandHLYP's determinant of the same state, in x2c-QZVPPall with diffuse s to f functions (on H, x2c-TZVPPall with diffuse s and p). The empty orbitals are cut to the natural ones with fillings over about 10⁻⁴, and MP2 adds the rest. The valence is correlated, with the outer core of groups 1 to 12 and the filled d shell of groups 13 and 14. It isn't extrapolated to a complete basis.", "shared_terms": "Every method's value includes the same spin–orbit shift, from two-component X2C with Boettger's screening, in a split-valence basis, with 30% exact and 70% non-collinear Slater exchange, whose spin part is scaled where a transition metal's spin would otherwise change. In tests that scaling itself lowered a state by up to 0.14 eV (2% of an ionisation energy), and which states had it isn't recorded. The shift can also miss much of a degenerate level's lowering, which matters most in small radicals of heavy metals. Adiabatic values and thresholds are for 0 K, with the same unscaled zero-point energies. Vertical ones have none. An affinity is positive where the anion lies below the neutral.", "neutrals_whose_search_was_refined_in_PBE0-D3(BJ)_in_dft": ["Ni(PF3)", "CO", "Ni(CO)", "PF3"]}, "checks_against_measurements": ["On 24 measured vertical ionisation energies of transition metals' compounds (d⁰ and d¹⁰ halides and oxides, metallocenes and two carbonyls), ωB97M-V is off by a mean of 0.22 eV (2.3%), which passes the limit of 5% that was set beforehand, as do its trends. It had no case like this one, so this counts as unchecked.", "On 23 measured adiabatic ionisation energies of transition metals' compounds (small oxides, carbonyls, Cp compounds and three monofluorides), ωB97M-V is off by a mean of 0.22 eV (2.9%), which passes the limit of 5% that was set beforehand, as do its trends. It had no case like this one, so this counts as unchecked.", "On 36 measured adiabatic electron affinities of transition metals' compounds (mostly oxides and carbonyls, with only two halides), ωB97M-V is off by a mean of 0.20 eV (9.8%), which passes the limit of 12% that was set beforehand, as do its trends. It had no case like this one, so this counts as unchecked.", "On 14 measured vertical detachment energies (two thirds of them of metal halides' closed-shell anions), ωB97M-V is off by a mean of 0.13 eV (2.7%), but that is too few to judge. It gave no value for 1 more. Its mean signed error is -2.0%, and its largest is 0.22 eV. Its differences between related molecules are 17% off, and 5 of the 5 that are clearly not zero have the right sign. The other methods' mean errors are PBE0-D3(BJ) 11.1% on 14, r²SCAN-D4 15.0% on 14, B2GP-PLYP-D3(BJ) 5.4% on 14, CCSD(T) 1.2% on 14.", "On 16 measured thresholds of dissociative ionisation (of halomethanes, three hydrides and three carbonyls), ωB97M-V is off by a mean of 0.25 eV (2.1%), which passes the limit of 3% that was set beforehand, as do its trends. It had no case like this one, so this counts as unchecked.", "Vertical affinities and the other thresholds have no check of their own."], "check_of_the_search": "120 of these molecules, of up to 25 atoms, were drawn at random and calculated again from other starts, with twice the search. Of 63 main-group ones, 59 kept their ionisation energies and adiabatic affinity within 0.05 eV (about 0.5% of an ionisation energy), and in 1 a value changed by over 0.2 eV or only one search found the ion. Of 57 with a transition metal, 54 kept their ionisation energies and adiabatic affinity within 0.05 eV (about 0.5% of an ionisation energy), and in none a value changed by over 0.2 eV or only one search found the ion.", "check_in_a_second_code": "Psi4 1.11 repeated ωB97M-V's single points for 56 small molecules drawn at random, from its own first guess and with no search for the electronic state. Of 99 adiabatic ionisation energies and affinities, 88 agree within 0.02 eV (about 0.2% of an ionisation energy, or 1% of an affinity), and 9 differ by over 0.1 eV. In 8 of those Psi4's total energies are the higher, as they would be if it stopped in a higher state. The median difference is 0.3 meV. ", "doubts": ["Some of these results are doubtful; see the notes after them."], "ionisation": {"vertical_ionisation_energy": {"eV": {"ωB97M-V": 7.88, "PBE0-D3(BJ)": 7.96, "r²SCAN-D4": 8.45, "B2GP-PLYP-D3(BJ)": 9.38, "CCSD(T)": 8.4}, "agreement": "They agree on its sign, and span 1.50 eV (19% of ωB97M-V's).", "of_which_eV": {"spin–orbit": -0.01}}, "adiabatic_ionisation_energy": {"eV": {"ωB97M-V": 7.19, "PBE0-D3(BJ)": 7.34, "r²SCAN-D4": 8.07, "B2GP-PLYP-D3(BJ)": 8.81, "CCSD(T)": 7.77}, "agreement": "They agree on its sign, and span 1.62 eV (23% of ωB97M-V's).", "of_which_eV": {"zero-point": 0.01, "spin–orbit": -0.01}}, "the_ion's_relaxation_from_the_neutral's_structure_in_ωB97M-V_eV": -0.71, "the_orbital_that_is_emptied_in_ωB97M-V": {"percent_on": {"Ni 3d": 92, "Ni 4s": 6}, "rms_radius_Å": 0.8, "without_that_electron_it_is_a": "doublet"}}, "attachment": {"vertical_electron_affinity": {"eV": {"ωB97M-V": 0.37, "PBE0-D3(BJ)": 0.55, "r²SCAN-D4": 0.71, "B2GP-PLYP-D3(BJ)": -0.83, "CCSD(T)": 0.52}, "agreement": "They disagree on its sign, and span 1.54 eV (416% of ωB97M-V's).", "of_which_eV": {"spin–orbit": 0.0}}, "adiabatic_electron_affinity": {"eV": {"ωB97M-V": 0.64, "PBE0-D3(BJ)": 0.81, "r²SCAN-D4": 0.94, "B2GP-PLYP-D3(BJ)": -0.85, "CCSD(T)": 0.63}, "agreement": "They disagree on its sign, and span 1.79 eV (280% of ωB97M-V's).", "of_which_eV": {"zero-point": 0.05, "spin–orbit": 0.0}}, "anion's_vertical_detachment_energy": {"eV": {"ωB97M-V": 0.94, "PBE0-D3(BJ)": 1.12, "r²SCAN-D4": 1.24, "B2GP-PLYP-D3(BJ)": -0.45, "CCSD(T)": 0.93}, "agreement": "They disagree on its sign, and span 1.69 eV (180% of ωB97M-V's).", "of_which_eV": {"spin–orbit": 0.0}}, "the_ion's_relaxation_from_the_neutral's_structure_in_ωB97M-V_eV": -0.22, "the_extra_electron's_orbital_in_the_relaxed_anion_in_ωB97M-V": {"percent_on": {"C 2p": 34, "P 3p": 26, "O 2p": 11, "F 2p": 4, "beyond the free atoms' filled and partly filled shells": 19}, "rms_radius_Å": 2.3, "without_that_electron_it_is_a": "singlet"}}, "breaking": {"a_threshold_is": "The least energy that an electron has to bring, for two parts at rest in their lowest forms. An ion can appear later than that, since no barrier or rate of breaking is calculated, and attachment happens only at the molecule's resonances, which aren't calculated either. A negative threshold means that the step gives out energy. To break a bond into neutrals or an ion pair, an electron usually has to excite the molecule first, which can take several eV more than the energy given. Only the breaks that are listed were calculated, and another, such as one within a ligand or the loss of H2 or HX, may need less.", "breaks": [{"parts": [{"species": "Ni(PF3)", "name": "(trifluorophosphine)nickel", "spins": {"Ni(PF3)": "singlet", "Ni(PF3)⁺": "doublet", "Ni(PF3)⁻": "doublet"}, "in_ωB97M-V_eV": {"adiabatic ionisation energy": 7.02, "adiabatic electron affinity": 0.66}}, {"species": "CO", "name": "carbon monoxide", "spins": {"CO": "singlet", "CO⁺": "doublet"}, "in_ωB97M-V_eV": {"adiabatic ionisation energy": 14.21}, "notes": ["No form of CO⁻ was found that holds its electron and lies less than 1 eV above CO, in ωB97X-D3(BJ) and without zero-point energy."]}], "thresholds": [{"bond dissociation energy at 0 K": "Ni(CO)(PF3) → Ni(PF3) + CO", "eV": {"ωB97M-V": 1.67, "PBE0-D3(BJ)": 1.95, "r²SCAN-D4": 2.3, "B2GP-PLYP-D3(BJ)": 2.13, "CCSD(T)": 1.84}, "agreement": "They agree on its sign, and span 0.63 eV (38% of ωB97M-V's).", "of_which_eV": {"zero-point": -0.07, "spin–orbit": 0.0}}, {"dissociative ionisation": "e⁻ + Ni(CO)(PF3) → Ni(PF3)⁺ + CO + 2 e⁻", "eV": {"ωB97M-V": 8.69, "PBE0-D3(BJ)": 9.01, "r²SCAN-D4": 9.98, "B2GP-PLYP-D3(BJ)": 10.48, "CCSD(T)": 9.47}, "agreement": "They agree on its sign, and span 1.79 eV (21% of ωB97M-V's).", "of_which_eV": {"zero-point": -0.06, "spin–orbit": -0.02}, "dissociation_energy_of_Ni(CO)(PF3)⁺_into_these_in_ωB97M-V_eV": 1.5}, {"dissociative ionisation": "e⁻ + Ni(CO)(PF3) → Ni(PF3) + CO⁺ + 2 e⁻", "eV": {"ωB97M-V": 15.89, "PBE0-D3(BJ)": 15.93, "r²SCAN-D4": 16.13, "B2GP-PLYP-D3(BJ)": 16.16, "CCSD(T)": 15.84}, "agreement": "They agree on its sign, and span 0.32 eV (2% of ωB97M-V's).", "of_which_eV": {"zero-point": -0.06, "spin–orbit": 0.0}, "dissociation_energy_of_Ni(CO)(PF3)⁺_into_these_in_ωB97M-V_eV": 8.7}, {"dissociative attachment": "e⁻ + Ni(CO)(PF3) → Ni(PF3)⁻ + CO", "eV": {"ωB97M-V": 1.02, "PBE0-D3(BJ)": 1.12, "r²SCAN-D4": 1.25, "B2GP-PLYP-D3(BJ)": 1.07, "CCSD(T)": 1.17}, "agreement": "They agree on its sign, and span 0.23 eV (23% of ωB97M-V's).", "of_which_eV": {"zero-point": -0.09, "spin–orbit": 0.0}, "dissociation_energy_of_Ni(CO)(PF3)⁻_into_these_in_ωB97M-V_eV": 1.65}, {"ion pair": "e⁻ + Ni(CO)(PF3) → Ni(PF3)⁻ + CO⁺ + e⁻", "eV": {"ωB97M-V": 15.23, "PBE0-D3(BJ)": 15.09, "r²SCAN-D4": 15.08, "B2GP-PLYP-D3(BJ)": 15.1, "CCSD(T)": 15.17}, "agreement": "They agree on its sign, and span 0.15 eV (1% of ωB97M-V's).", "of_which_eV": {"zero-point": -0.09, "spin–orbit": 0.0}}]}, {"parts": [{"species": "Ni(CO)", "name": "carbonylnickel", "spins": {"Ni(CO)": "singlet", "Ni(CO)⁺": "doublet", "Ni(CO)⁻": "doublet"}, "in_ωB97M-V_eV": {"adiabatic ionisation energy": 7.11, "adiabatic electron affinity": 0.38}}, {"species": "PF3", "name": "phosphorus trifluoride", "spins": {"PF3": "singlet", "PF3⁺": "doublet", "PF3⁻": "doublet"}, "in_ωB97M-V_eV": {"adiabatic ionisation energy": 11.4, "adiabatic electron affinity": -0.36}}], "thresholds": [{"bond dissociation energy at 0 K": "Ni(CO)(PF3) → Ni(CO) + PF3", "eV": {"ωB97M-V": 1.53, "PBE0-D3(BJ)": 1.65, "r²SCAN-D4": 1.91, "B2GP-PLYP-D3(BJ)": 1.77, "CCSD(T)": 1.62}, "agreement": "They agree on its sign, and span 0.38 eV (25% of ωB97M-V's).", "of_which_eV": {"zero-point": -0.05, "spin–orbit": 0.0}}, {"dissociative ionisation": "e⁻ + Ni(CO)(PF3) → Ni(CO)⁺ + PF3 + 2 e⁻", "eV": {"ωB97M-V": 8.64, "PBE0-D3(BJ)": 8.97, "r²SCAN-D4": 9.95, "B2GP-PLYP-D3(BJ)": 10.43, "CCSD(T)": 9.42}, "agreement": "They agree on its sign, and span 1.79 eV (21% of ωB97M-V's).", "of_which_eV": {"zero-point": -0.06, "spin–orbit": -0.01}, "dissociation_energy_of_Ni(CO)(PF3)⁺_into_these_in_ωB97M-V_eV": 1.45}, {"dissociative ionisation": "e⁻ + Ni(CO)(PF3) → Ni(CO) + PF3⁺ + 2 e⁻", "eV": {"ωB97M-V": 12.93, "PBE0-D3(BJ)": 12.84, "r²SCAN-D4": 12.93, "B2GP-PLYP-D3(BJ)": 13.02, "CCSD(T)": 12.96}, "agreement": "They agree on its sign, and span 0.18 eV (1% of ωB97M-V's).", "of_which_eV": {"zero-point": -0.02, "spin–orbit": 0.0}, "dissociation_energy_of_Ni(CO)(PF3)⁺_into_these_in_ωB97M-V_eV": 5.74}, {"dissociative attachment": "e⁻ + Ni(CO)(PF3) → Ni(CO)⁻ + PF3", "eV": {"ωB97M-V": 1.15, "PBE0-D3(BJ)": 1.03, "r²SCAN-D4": 1.06, "B2GP-PLYP-D3(BJ)": 1.08, "CCSD(T)": 0.93}, "agreement": "They agree on its sign, and span 0.22 eV (19% of ωB97M-V's).", "of_which_eV": {"zero-point": -0.06, "spin–orbit": 0.0}, "dissociation_energy_of_Ni(CO)(PF3)⁻_into_these_in_ωB97M-V_eV": 1.78}, {"dissociative attachment": "e⁻ + Ni(CO)(PF3) → Ni(CO) + PF3⁻", "eV": {"ωB97M-V": 1.89, "PBE0-D3(BJ)": 1.86, "r²SCAN-D4": 2.08, "B2GP-PLYP-D3(BJ)": 2.11, "CCSD(T)": 2.06}, "agreement": "They agree on its sign, and span 0.25 eV (13% of ωB97M-V's).", "of_which_eV": {"zero-point": -0.13, "spin–orbit": 0.0}, "dissociation_energy_of_Ni(CO)(PF3)⁻_into_these_in_ωB97M-V_eV": 2.53}, {"ion pair": "e⁻ + Ni(CO)(PF3) → Ni(CO)⁺ + PF3⁻ + e⁻", "eV": {"ωB97M-V": 9.0, "PBE0-D3(BJ)": 9.18, "r²SCAN-D4": 10.12, "B2GP-PLYP-D3(BJ)": 10.78, "CCSD(T)": 9.87}, "agreement": "They agree on its sign, and span 1.78 eV (20% of ωB97M-V's).", "of_which_eV": {"zero-point": -0.14, "spin–orbit": -0.01}}]}], "notes": ["In ωB97M-V the lowest dissociative ionisation here is e⁻ + Ni(CO)(PF3) → Ni(CO)⁺ + PF3 + 2 e⁻, at 8.64 eV. It's the lowest in the other methods too.", "In ωB97M-V the lowest dissociative attachment here is e⁻ + Ni(CO)(PF3) → Ni(PF3)⁻ + CO, at 1.02 eV. Another is lower in PBE0-D3(BJ), r²SCAN-D4 and CCSD(T)."]}, "structures": [{"species": "Ni(CO)(PF3)", "spin": "singlet", "starts_relaxed": {"by the learned potential": 24, "by DFT": 6}, "in_ωB97X-D3(BJ)": {"parts": [{"part": "Ni", "count": 1, "Hirshfeld_charge_e": -0.03}, {"part": "CO", "count": 1, "distances_Å": {"Ni–C": 1.771}, "Hirshfeld_charge_e": -0.01}, {"part": "PF3", "count": 1, "distances_Å": {"Ni–P": 2.058}, "Hirshfeld_charge_e": 0.05}], "angles_degrees": {"C–Ni–P": [138]}, "zero_point_energy_eV": 0.494, "harmonic_wavenumbers_cm⁻¹": "15 45 171 174 288 328 357 369 395 479 522 875 892 899 2161", "atoms_Å": "Ni 0.000 0.000 0.000; C -1.113 1.354 0.257; O -1.877 2.149 0.532; F 1.569 -2.799 0.472; P 0.409 -1.818 0.874; F -0.753 -2.869 0.879; F 0.694 -1.791 2.414"}}, {"species": "Ni(CO)(PF3)⁺", "spin": "doublet", "⟨S²⟩_in_ωB97M-V": 0.75, "starts_relaxed": {"by the learned potential": 24, "by DFT": 7}, "in_ωB97X-D3(BJ)": {"parts": [{"part": "Ni", "count": 1, "Hirshfeld_charge_e": 0.35, "Hirshfeld_spin": 0.98}, {"part": "CO", "count": 1, "distances_Å": {"Ni–C": 1.941}, "Hirshfeld_charge_e": 0.27, "Hirshfeld_spin": 0.01}, {"part": "PF3", "count": 1, "distances_Å": {"Ni–P": 2.263}, "Hirshfeld_charge_e": 0.38, "Hirshfeld_spin": 0.01}], "angles_degrees": {"C–Ni–P": [180]}, "zero_point_energy_eV": 0.509, "harmonic_wavenumbers_cm⁻¹": "50 54 156 160 202 340 342 350 369 371 514 959 1004 1004 2334", "atoms_Å": "Ni 0.000 0.000 0.000; C -0.846 1.720 -0.306; O -1.331 2.710 -0.479; F 2.206 -2.321 -0.499; P 0.984 -2.004 0.371; F 0.094 -3.233 0.156; F 1.519 -2.225 1.790"}}, {"species": "Ni(CO)(PF3)⁻", "spin": "doublet", "⟨S²⟩_in_ωB97M-V": 0.79, "starts_relaxed": {"by the learned potential": 20, "by DFT": 6}, "in_ωB97X-D3(BJ)": {"parts": [{"part": "Ni", "count": 1, "Hirshfeld_charge_e": -0.34, "Hirshfeld_spin": 0.19}, {"part": "CO", "count": 1, "distances_Å": {"Ni–C": 1.771}, "Hirshfeld_charge_e": -0.32, "Hirshfeld_spin": 0.45}, {"part": "PF3", "count": 1, "distances_Å": {"Ni–P": 2.009}, "Hirshfeld_charge_e": -0.35, "Hirshfeld_spin": 0.36}], "angles_degrees": {"C–Ni–P": [164]}, "zero_point_energy_eV": 0.447, "harmonic_wavenumbers_cm⁻¹": "17 23 150 185 281 306 324 344 372 445 520 712 762 816 1951", "atoms_Å": "Ni 0.000 0.000 0.000; C -0.687 1.534 -0.558; O -1.134 2.542 -0.942; F 1.877 -2.388 -1.067; P 0.975 -1.753 0.124; F 0.190 -3.136 0.339; F 2.134 -2.005 1.206"}}], "notes_on_the_results": {"doubts": ["ωB97M-V is 0.87 eV from CCSD(T) for e⁻ + Ni(CO)(PF3) → Ni(CO)⁺ + PF3⁻ + e⁻ (and over 0.35 eV for the vertical ionisation energy, the adiabatic ionisation energy and 2 more thresholds), so the main value is unsure.", "CCSD(T) is unsure, since its triples move it by 1.30 eV for e⁻ + Ni(CO)(PF3) → Ni(PF3)⁺ + CO + 2 e⁻ (and over 0.6 eV for the vertical ionisation energy, the adiabatic ionisation energy and 2 more thresholds).", "The double hybrid lies 1.48 eV outside the other functionals' range for the adiabatic electron affinity (and over 0.6 eV for the adiabatic ionisation energy, the vertical ionisation energy, the vertical electron affinity, the anion's vertical detachment energy and 1 threshold). Either side may be wrong, as where one determinant describes a species badly.", "In the reference determinant of CCSD(T), Ni(CO)(PF3)⁻ is a mixture of spins (⟨S²⟩ is 0.96, against 0.75 for a pure doublet), which makes CCSD(T) and B2GP-PLYP-D3(BJ) less sure.", "In the reference determinant of CCSD(T), Ni(PF3)⁻ is a mixture of spins (⟨S²⟩ is 1.22, against 0.75 for a pure doublet), which makes CCSD(T) less sure.", "In the reference determinant of B2GP-PLYP-D3(BJ), Ni(CO)(PF3)⁻ at the neutral's structure is a mixture of spins (⟨S²⟩ is 1.20, against 0.75 for a pure doublet), which makes B2GP-PLYP-D3(BJ) less sure."]}, "run_times": ["search over shapes, conformers and spins, with the learned potential OrbMol-v2 (7 atoms): 28 s on 4 vCPUs (Intel Xeon).", "ωB97X-D3(BJ) relaxations of a neutral species, with its vibrations, and its single points in four functionals and with spin–orbit coupling, and its ions at that structure, its Hartree–Fock orbitals and its dipole in small fields, in PySCF (7 atoms): 1,675 s on 8 vCPUs (Intel Xeon).", "CCSD(T) in a quadruple-zeta basis, in PySCF, 6 runs (7 atoms): 959 to 5,338 s each on 32 vCPUs (AMD EPYC, Intel Xeon).", "search over the ions' shapes, conformers and spins, with the learned potential OrbMol-v2, 4 runs (3 to 7 atoms): 14 to 32 s each on 4 vCPUs (AMD EPYC).", "ωB97X-D3(BJ) relaxations of a cation, with its vibrations, and its single points in four functionals and with spin–orbit coupling, in PySCF (7 atoms): 829 s on 8 vCPUs (Intel Xeon).", "ωB97X-D3(BJ) relaxations of an anion, with its vibrations, and its single points in four functionals and with spin–orbit coupling, in PySCF (7 atoms): 1,604 s on 8 vCPUs (Intel Xeon).", "ωB97X-D3(BJ) relaxations of a neutral species, with its vibrations, and its single points in four functionals and with spin–orbit coupling, and its ions at that structure, its Hartree–Fock orbitals and its dipole in small fields, in PySCF, 4 runs (2 to 5 atoms): 21 to 444 s each on 4 vCPUs (AMD EPYC).", "CCSD(T) in a quadruple-zeta basis, in PySCF, 6 runs (5 atoms): 222 to 2,709 s each on 16 vCPUs (AMD EPYC, Intel Xeon).", "ωB97X-D3(BJ) relaxations of a cation, with its vibrations, and its single points in four functionals and with spin–orbit coupling, in PySCF, 4 runs (2 to 5 atoms): 26 to 540 s each on 4 vCPUs (AMD EPYC).", "ωB97X-D3(BJ) relaxations of an anion, with its vibrations, and its single points in four functionals and with spin–orbit coupling, in PySCF, 3 runs (3 to 5 atoms): 226 to 631 s each on 4 vCPUs (AMD EPYC).", "CCSD(T) in a quadruple-zeta basis, in PySCF, 2 runs (2 atoms): 7 to 11 s each on 4 vCPUs (AMD EPYC).", "ωB97X-D3(BJ) relaxations of an anion, in PySCF (2 atoms): 14 s on 4 vCPUs (AMD EPYC).", "CCSD(T) in a quadruple-zeta basis, in PySCF, 9 runs (3 to 4 atoms): 40 to 307 s each on 8 vCPUs (AMD EPYC, Intel Xeon)."]}